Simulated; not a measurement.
{"formula": "LaRhGa5", "space_group": "P4/mmm", "property": "Bader charges", "method": {"name": "r²SCAN, with Bader's analysis of the density", "program": "our DFT code", "known_error": "In our tests on over 100 crystals, our DFT code's and VASP's mean charges of an element differed by 0.01 e in the median, and by about 0.3 e at most, in perchlorates, where our DFT code's match a calculation with all the electrons."}, "notes": ["Sites are numbered by element in the order of the structure's list, and are given only where an element's atoms differ by 0.05 e or more.", "A Bader charge is not an oxidation state: in a salt it's usually smaller, and in an alloy it also counts how the atoms share the space.", "Our own script averages the atoms' charges, and gives any maximum of the density on a bond between two like atoms of a non-metal or metalloid to those atoms.", "Electrons between the atoms, as in an electride, count as an atom's unless the density has a maximum there."], "structure": {"cell": {"a": 4.398, "c": 7.03}, "sites": [["La", "1a", 0, 0, 0], ["Rh", "1b", 0, 0, 0.5], ["Ga", "1c", 0.5, 0.5, 0], ["Ga", "4i", 0, 0.5, 0.3133]], "relaxed_in": "r²SCAN", "starting_structure": "a calculated one from the Open Quantum Materials Database"}, "values": {"mean_charges_e": {"La": 1.26, "Rh": -1.04, "Ga": -0.04}, "charges_of_unlike_sites_e": {"Ga1": -0.44, "Ga2": 0.05}, "mean_basin_volumes_Å3": {"La": 20.8, "Rh": 20.2, "Ga": 19.0}}, "ground_state": {"method": "r²SCAN", "program": "our DFT code", "energy_above_hull_meV_per_atom": 73, "magnetic_order": "none"}, "run_times": {"this_property": ["Our DFT code, r²SCAN single point with Bader charges (7 atoms, 640 k-points): 22 s on 4 vCPUs (AMD EPYC)."]}}